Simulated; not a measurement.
{"formula": "ZrMoP", "space_group": "Pnma", "property": "plasma frequency and Fermi velocity", "method": {"name": "r²SCAN", "program": "The DFT code and BoltzTraP2 26.3.1", "known_error": "In our tests on 28 metals, its plasma frequencies missed the measured ones by 13% in the median and were mostly too high, most of all in the magnets Fe and FeSn, at 1.7 and 2.6 times the measured."}, "notes": ["BoltzTraP2 interpolated the bands from 3230 irreducible k-points. The sums over the Fermi surface are at 300 K, without spin–orbit coupling. The plasma frequency is Drude's, unscreened. All electrons are taken to have one mean free path λ, which isn't calculated. Correlations that make electrons heavier are left out."], "structure": {"cell": {"a": 6.84, "b": 3.503, "c": 8.049}, "sites": [["Zr", "4c", 0.036, 0.25, 0.1698], ["Mo", "4c", 0.1402, 0.25, 0.5595], ["P", "4c", 0.262, 0.25, 0.8592]], "relaxed_in": "r²SCAN", "starting_structure": "a calculated one from the Open Quantum Materials Database"}, "values": {"plasma_frequency_eV": 3.99, "rms_fermi_velocity_1e5_m_per_s": 3.55, "resistivity_times_mean_free_path_1e-16_ohm_m2": 12.0, "lowest_plasma_frequency_eV": 3.07, "highest_plasma_frequency_eV": 4.88, "resistivity_times_mean_free_path_along_best_axis_1e-16_ohm_m2": 8.78, "resistivity_times_mean_free_path_along_worst_axis_1e-16_ohm_m2": 16.7}, "ground_state": {"method": "r²SCAN", "program": "dft", "energy_above_hull_meV_per_atom": 79, "magnetic_order": "none"}, "notes_on_the_results": {"notes": ["The plasma frequency is 4.88 eV along a, 3.83 along c and 3.07 along b, with a root mean square of 3.99. On their own k-mesh, these sums have 0.78 states per eV and atom at the Fermi level.", "The resistivity times λ is 8.78 × 10⁻¹⁶ Ω m² along a, 13.3 along c and 16.7 along b, with a harmonic mean of 12.0.", "The remaining notes are on the crystal's structure and ground state.", "The crystal lies 79 meV per atom above another structure of this formula, one from the Materials Project in space group P-62m."]}, "run_times": {"this_property": ["r²SCAN single point with band energies, 11 runs (12 atoms, 240 k-points): from 9 s (bands at 75 k-points) to 33 s (bands at 320 k-points) on 16 vCPUs (Intel Xeon), summing to 4.0 min.", "BoltzTraP2, band interpolation and Boltzmann transport, 4 runs (12 atoms, 7 bands): from 4 s (75 irreducible k-points) to 9 s (1,260 irreducible k-points) on 4 vCPUs (AMD EPYC), summing to 21 s.", "BoltzTraP2, band interpolation and Boltzmann transport (12 atoms, 7 bands, 3,230 irreducible k-points): 38 s on 32 vCPUs (Intel Xeon).", "Together these used 86 vCPU-minutes."]}}